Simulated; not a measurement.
{"formula": "Hf2Zn3Al", "space_group": "Fmmm", "property": "orbital make-up of the electronic states", "method": {"name": "r²SCAN, with Löwdin's projections of the states", "program": "our DFT code", "known_error": "In our tests on 61 crystals, our DFT code and VASP agreed within 0.05 eV on a centre and 1 point on a share nine times in ten, but another choice of orbitals often changes a share by 10 to 60% of itself, and typically moves a centre by 0.1 eV, or by 0.3 for an early metal's d and 0.7 for a metal's p."}, "notes": ["Our DFT code projects the states on free atoms' orbitals, made orthogonal by Löwdin's method, and our own script averages over energy, so counts and shares are approximate.", "A shell's centre is the mean energy of the middle 80% of its filled states, over all its element's atoms, and its marks are the means around their 10% and 90% points. Its count includes its share of the bonds, so a formally empty shell has one too.", "In our tests against measurement (in arXiv:1505.05245 and arXiv:2007.11150), r²SCAN put the d states of Zn and Cd 1.6 to 3.2 eV too high.", "Energies are from the Fermi level, and states are counted down to −17 eV. A shell may have gaps between its marks, so its centre is a mean and needn't be a level. Weight in a distant band can pull a mark far out, and the centre too.", "Densities of states are of both spins, and are converged to about 5%, except beside narrow peaks and in dips. Those at the Fermi level are averaged over about 0.1 eV, so beside a steep edge they take in its tail.", "The rest of the states lies in shells that aren't named, such as most elements' outer s, or in no orbital, as between the atoms. Most metals' empty p shells aren't projected on, so their neighbours' counts and shares take in part of that weight.", "These states are calculated without spin–orbit coupling, which would split Hf 5d."], "values": {"filled_shells": {"Hf 5d": {"electrons_per_atom": 3.6, "centre_eV": -2.04, "lower_mark_eV": -6.0, "upper_mark_eV": -0.3}, "Zn 3d": {"electrons_per_atom": 9.9, "centre_eV": -7.41, "lower_mark_eV": -7.9, "upper_mark_eV": -6.9}, "Al 3p": {"electrons_per_atom": 3.0, "centre_eV": -2.98, "lower_mark_eV": -6.9, "upper_mark_eV": -0.8}}, "states_at_the_fermi_level_per_eV_per_atom": 0.39, "mean_states_per_eV_per_atom_in_ranges_from_the_fermi_level": {"−1.5 to 0 eV": 0.59, "−0.3 to 0 eV": 0.47, "0 to 0.3 eV": 0.34, "0 to 1.5 eV": 0.3}, "shares_at_the_fermi_level_percent": {"Hf 5d": 75, "Al 3p": 6, "Zn 3d": 2, "the rest": 16}, "states_at_the_fermi_level_per_eV_per_atom_of_its_element": {"Hf 5d": 0.88, "Zn 3d": 0.017, "Al 3p": 0.15}}, "structure": {"cell": {"a": 6.294, "b": 8.579, "c": 14.857}, "sites": [["Hf", "8f", 0.25, 0.25, 0.25], ["Hf", "8g", 0.2484, 0, 0], ["Zn", "8i", 0, 0, 0.1655], ["Zn", "16m", 0, 0.2483, 0.0827], ["Al", "8i", 0, 0, 0.3335]], "relaxed_in": "r²SCAN", "starting_structure": "a guess, made by putting other elements into a known structure and scaling its cell"}, "ground_state": {"method": "r²SCAN", "program": "our DFT code", "energy_above_hull_meV_per_atom": 9, "magnetic_order": "none"}, "notes_on_the_results": {"notes": ["Within 1.5 eV of the Fermi level the density of states, per eV and atom and averaged over about 0.1 eV, is highest (0.68) at −0.90 eV. It stays above half of that from −2.48 to +0.18 eV, which reaches beyond those 1.5 eV. Within 1.5 eV of the Fermi level it is lowest (0.24) at +0.85 eV."]}, "run_times": {"this_property": ["Our DFT code, r²SCAN single point with density of states (12 atoms, 8×8×8 k-mesh, 14×14×14 k-mesh for the density of states): 54 s on 16 vCPUs (Intel Xeon)."]}}